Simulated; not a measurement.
{"material": "amorphous SiO₂/largely crystalline HfO₂ with an oxide layer of 75% Sc and 25% Sm", "family": "dipole layers between amorphous silica and largely crystalline hafnia", "design": {"dopant": "Sm", "codopant": "Sc", "share": 75}, "added_cations_1e14_per_cm2": {"Sc": 5.44, "Sm": 1.81}, "method": "Learned potentials made this structure. NEP89 quenched the two films, and PET-MAD relaxed them, and then, with every mass set to 25 u, melted the middle of the stack at 5000 K, held it at 3200 K for 4.5 ps, cooled it to 1400 K in 9 ps and then to 100 K, and relaxed it. r²SCAN in our DFT code at 500 eV (PAW, Γ point, dipole correction) then relaxed it for up to 12 steps, towards 0.12 eV/Å. Atoms tagged 0 stayed where the potentials put them, and those tagged 2 moved as one body. The undoped stacks' and crystalline oxides' values were calculated beforehand in our DFT code, with the same PAW files. A threshold shift is the vacuum step of a blank, which is the same stack with a layer of HfO₂, less this stack's. The learned potential is poor for open 4f shells, so it melted Y in place of Sm, and only the DFT relaxation tells the two apart. There Sm is trivalent, with its 4f electrons held in the core, so their levels are left out of the gap.", "check_against_measurements": "This method missed its check: for six elements, differences between mean shifts were 0.32 V off, where 0.25 was allowed and predicting no change gives 0.44. That supports a large change's direction, and not its size. The other quantities are unchecked. Measured with Sc alone, in other stacks: −0.05 V for a whole film of its oxide, with fixed charge taken out (Adachi et al., ECS Transactions 11(4), 157, 2007). No measured shift was compared for Sm.", "limits": "There is no silicon channel, gate metal or fixed charge, and the layer was put at the interface by hand. The potentials have no explicit long-range electrostatics. PET-MAD's energies favour large dipoles more than r²SCAN's do, so it probably exaggerates differences between layers. The slab's free faces can set its gap. The melt's height is fixed by an assumed volume for each oxide, which the added thickness mostly repeats.", "note": "This is one small glass. Its step scatters from glass to glass by 0.6 to 1.2 V, depending on the layer, so only the mean of many is a prediction. A state's shares are as our DFT code divides it among the atoms, and another division would give other shares.", "caution": "Some of these results are doubtful; see the notes after them.", "zero_of_the_shifts": "The blank only adds HfO₂ to HfO₂, which should shift nothing, yet its vacuum step lies 0.26 ± 0.05 V from that of the stack with no layer, for an unknown cause. So the zero of these shifts is unsure by about that much, and those from the blank were mostly more negative than the measured ones. This layer's mean shift is negative from the blank and positive from the stack with no layer, so the calculation doesn't show which way it moves a threshold.", "threshold_shift_of_all_cells_V": {"mean": -0.193, "standard_error": 0.064, "cells": 128, "mean_from_the_stack_with_no_layer": 0.072}, "r2SCAN": {"vacuum_step_hafnia_less_silica_eV": -2.47, "slab_gap_eV": 4.258, "highest_filled_state_shares": {"Si": 0.03, "O": 0.97, "Hf": 0.0, "Sc": 0.0, "Sm": 0.0}, "lowest_empty_state_shares": {"Si": 0.0, "O": 0.39, "Hf": 0.54, "Sc": 0.05, "Sm": 0.01}, "threshold_shift_V": 0.165, "largest_force_left_eV_per_angstrom": 0.11, "dopants": {"Sc": {"effective_coordination_number": 4.25, "oxygen_bond_angstrom": 2.06, "share_of_its_oxygens_on_Si": 0.64, "share_of_its_oxygens_on_Hf": 0.55}, "Sm": {"effective_coordination_number": 5.58, "oxygen_bond_angstrom": 2.347, "share_of_its_oxygens_on_Si": 0.1, "share_of_its_oxygens_on_Hf": 0.9}}, "Si_O_Si_bridges": 38, "oxygens_on_one_Si": 20, "O_O_bonds": 0}, "structure_from_the_learned_potentials": {"cell_angstrom": [10.5, 10.5, 29.0], "elements": "Si O Si Si Si O O Si O O Si O O O O O Si O Si O O O O Si O Si Si O O O O Si O O O Si Si Si O O O Si Si Si Si O Si O O O O O O Si O O Si O O O O O O O O O Si O O Si O O Hf Hf O O O O Hf O Hf O O O O O O O Hf O O O O Hf Hf O O O Hf Hf O O Hf Hf O O O Hf O O O O O O O Hf Hf O Hf O O O O O O O O Hf O Hf O Hf Hf O O Hf O Hf O Hf O Hf Hf O Sc O O O Sc Sc Sm O O O Sm O Sc O Sc Sc O O O O", "tags": "00010100000110000111010101100011010000111011011010101100001101001110101121222121112211121121222212212221221122112221221111221112121121122122111111111111111111111111", "positions_angstrom": [[4.517, 4.554, 6.216], [3.075, 4.313, 6.909], [4.161, 9.939, 6.233], [5.538, 8.633, 12.892], [8.043, 7.101, 6.299], [4.44, 0.713, 10.235], [4.951, 3.144, 5.559], [3.866, 0.668, 8.714], [1.1, 3.578, 8.576], [8.564, 9.489, 8.664], [5.426, 1.963, 6.576], [0.601, 1.777, 12.252], [5.168, 1.29, 17.868], [9.339, 2.092, 8.304], [1.422, 2.11, 6.468], [8.844, 5.83, 5.702], [1.598, 0.598, 7.049], [3.164, 0.145, 14.772], [5.709, 0.679, 11.284], [8.537, 8.323, 11.078], [9.036, 8.365, 6.36], [4.413, 5.274, 11.571], [6.899, 2.22, 7.142], [0.562, 9.144, 14.133], [2.257, 0.732, 8.528], [5.744, 6.147, 11.251], [8.386, 9.707, 10.248], [7.51, 6.721, 7.796], [4.508, 1.939, 7.93], [8.569, 0.456, 6.407], [5.353, 7.686, 11.618], [10.302, 0.386, 12.135], [5.689, 4.797, 7.323], [0.477, 10.381, 15.13], [2.621, 10.382, 6.014], [6.006, 6.187, 8.095], [9.541, 4.578, 6.418], [8.461, 1.982, 6.923], [5.02, 4.599, 13.939], [5.879, 6.038, 9.663], [9.628, 0.173, 10.713], [9.264, 9.726, 7.197], [3.75, 4.68, 12.916], [5.195, 8.481, 17.112], [1.624, 3.633, 7.023], [3.28, 3.152, 12.667], [8.916, 1.648, 14.442], [5.227, 0.574, 5.761], [7.126, 5.776, 12.038], [0.638, 4.596, 6.158], [2.496, 5.622, 13.431], [5.017, 7.252, 7.374], [0.771, 9.638, 12.594], [3.299, 9.026, 14.937], [9.304, 4.631, 8.051], [4.519, 5.859, 5.225], [5.155, 7.275, 5.748], [0.322, 10.137, 7.242], [4.423, 8.314, 14.03], [5.285, 10.156, 12.48], [6.736, 7.377, 5.364], [9.018, 9.354, 16.921], [4.384, 8.617, 5.326], [4.37, 9.854, 7.872], [7.05, 8.37, 13.49], [9.718, 3.655, 10.478], [0.991, 5.303, 13.985], [8.979, 3.137, 5.901], [10.05, 2.133, 15.542], [10.008, 3.449, 8.936], [7.003, 0.03, 10.531], [9.754, 8.186, 14.316], [3.59, 2.88, 22.255], [1.93, 5.536, 19.636], [8.834, 1.469, 21.77], [3.592, 1.508, 23.729], [1.843, 3.998, 21.953], [3.502, 7.995, 20.146], [0.092, 2.884, 22.25], [7.304, 0.27, 19.711], [5.325, 3.888, 19.514], [0.072, 5.295, 20.17], [5.339, 1.47, 21.769], [3.588, 6.768, 23.7], [1.06, 9.29, 17.482], [7.685, 0.971, 15.24], [10.176, 0.369, 19.1], [1.845, 9.255, 21.941], [7.904, 8.757, 15.339], [6.006, 2.06, 12.088], [7.091, 4.328, 23.774], [0.835, 3.678, 13.873], [3.587, 4.326, 23.775], [0.094, 8.138, 22.221], [5.339, 5.476, 23.339], [8.839, 3.995, 21.958], [1.704, 6.962, 18.346], [3.597, 9.564, 23.759], [8.844, 0.214, 23.347], [8.766, 5.764, 19.707], [5.339, 3.996, 21.963], [0.093, 4.328, 23.768], [7.094, 8.135, 22.225], [1.839, 1.983, 19.452], [0.09, 6.768, 23.693], [5.336, 6.723, 21.747], [3.659, 2.764, 20.102], [7.144, 5.328, 16.964], [5.348, 9.253, 21.944], [1.843, 6.728, 21.743], [1.796, 3.935, 18.383], [7.21, 3.808, 15.605], [7.088, 1.51, 23.73], [0.095, 9.566, 23.759], [0.093, 1.509, 23.72], [8.726, 1.781, 19.627], [3.595, 8.136, 22.223], [7.088, 6.768, 23.702], [6.214, 3.057, 13.825], [9.12, 7.128, 18.389], [0.045, 2.651, 20.164], [5.755, 3.832, 17.603], [8.835, 6.724, 21.744], [7.097, 9.565, 23.764], [7.042, 2.918, 20.137], [5.577, 6.914, 17.452], [2.887, 0.205, 19.436], [1.842, 5.476, 23.332], [0.791, 5.551, 15.595], [7.088, 2.882, 22.256], [0.176, 8.414, 20.183], [6.711, 2.112, 16.753], [8.84, 5.476, 23.334], [1.534, 1.588, 17.445], [6.641, 5.49, 19.462], [5.346, 0.214, 23.348], [1.847, 1.472, 21.768], [10.339, 0.454, 16.984], [8.843, 9.253, 21.942], [1.846, 0.214, 23.345], [7.119, 7.908, 20.18], [1.858, 8.938, 19.279], [5.326, 7.122, 19.61], [4.04, 5.438, 19.661], [2.123, 2.044, 13.664], [10.235, 5.723, 12.98], [8.503, 1.722, 17.641], [3.703, 8.715, 16.5], [8.548, 7.084, 12.542], [5.27, 0.344, 19.656], [8.749, 9.107, 19.284], [7.942, 6.863, 15.857], [9.177, 0.454, 13.33], [6.201, 9.273, 16.174], [0.127, 7.377, 16.799], [8.624, 4.609, 18.006], [1.071, 3.481, 16.425], [5.282, 1.982, 15.234], [9.93, 3.639, 12.348], [3.648, 1.357, 16.329], [1.864, 8.278, 14.639], [2.648, 2.82, 15.501], [5.239, 9.057, 18.632], [8.404, 2.894, 13.481]]}, "structure_after_r2SCAN": {"cell_angstrom": [10.5, 10.5, 29.0], "elements": "Si O Si Si Si O O Si O O Si O O O O O Si O Si O O O O Si O Si Si O O O O Si O O O Si Si Si O O O Si Si Si Si O Si O O O O O O Si O O Si O O O O O O O O O Si O O Si O O Hf Hf O O O O Hf O Hf O O O O O O O Hf O O O O Hf Hf O O O Hf Hf O O Hf Hf O O O Hf O O O O O O O Hf Hf O Hf O O O O O O O O Hf O Hf O Hf Hf O O Hf O Hf O Hf O Hf Hf O Sc O O O Sc Sc Sm O O O Sm O Sc O Sc Sc O O O O", "tags": "00010100000110000111010101100011010000111011011010101100001101001110101121222121112211121121222212212221221122112221221111221112121121122122111111111111111111111111", "positions_angstrom": [[4.517, 4.554, 6.216], [3.075, 4.313, 6.909], [4.161, 9.939, 6.233], [5.306, 8.511, 12.841], [8.043, 7.101, 6.299], [4.364, 0.701, 10.252], [4.951, 3.144, 5.559], [3.866, 0.668, 8.714], [1.1, 3.578, 8.576], [8.564, 9.489, 8.664], [5.426, 1.963, 6.576], [0.487, 1.614, 12.305], [4.639, 1.146, 18.029], [9.339, 2.092, 8.304], [1.422, 2.11, 6.468], [8.844, 5.83, 5.702], [1.598, 0.598, 7.049], [2.774, -0.056, 14.704], [5.61, 0.592, 11.299], [8.383, 8.288, 11.064], [9.036, 8.365, 6.36], [4.302, 5.174, 11.631], [6.899, 2.22, 7.142], [0.182, 8.884, 14.169], [2.257, 0.732, 8.528], [5.596, 6.065, 11.226], [8.274, 9.672, 10.23], [7.51, 6.721, 7.796], [4.508, 1.939, 7.93], [8.569, 0.456, 6.407], [5.154, 7.602, 11.541], [10.077, 0.297, 12.206], [5.689, 4.797, 7.323], [0.022, 10.05, 15.228], [2.621, 10.382, 6.014], [6.006, 6.187, 8.095], [9.541, 4.578, 6.418], [8.461, 1.982, 6.923], [4.928, 4.418, 14.002], [5.782, 5.968, 9.645], [9.456, 0.164, 10.756], [9.264, 9.726, 7.197], [3.672, 4.527, 12.972], [4.766, 8.229, 17.137], [1.624, 3.633, 7.023], [3.201, 3.0, 12.707], [8.621, 1.629, 14.474], [5.227, 0.574, 5.761], [6.993, 5.733, 11.994], [0.638, 4.596, 6.158], [2.388, 5.406, 13.536], [5.017, 7.252, 7.374], [0.374, 9.441, 12.658], [2.958, 8.826, 14.824], [9.304, 4.631, 8.051], [4.519, 5.859, 5.225], [5.155, 7.275, 5.748], [0.322, 10.137, 7.242], [4.125, 8.192, 13.916], [5.147, 10.054, 12.469], [6.736, 7.377, 5.364], [8.638, 8.93, 16.926], [4.384, 8.617, 5.326], [4.37, 9.854, 7.872], [6.778, 8.171, 13.492], [9.709, 3.623, 10.485], [0.86, 5.104, 14.026], [8.979, 3.137, 5.901], [9.692, 1.922, 15.673], [10.008, 3.449, 8.936], [6.872, -0.044, 10.5], [9.378, 7.898, 14.32], [2.933, 2.586, 22.321], [1.355, 5.117, 19.734], [8.176, 1.175, 21.836], [2.935, 1.214, 23.796], [1.186, 3.704, 22.019], [2.922, 7.731, 20.228], [-0.566, 2.589, 22.316], [6.736, 0.042, 19.772], [4.677, 3.551, 19.53], [-0.488, 5.01, 20.381], [4.681, 1.175, 21.835], [2.931, 6.474, 23.766], [0.62, 8.963, 17.602], [7.204, 1.146, 15.076], [9.77, 0.174, 19.164], [1.188, 8.96, 22.007], [7.502, 8.233, 15.395], [5.917, 1.937, 12.155], [6.433, 4.034, 23.84], [0.668, 3.474, 13.933], [2.93, 4.032, 23.841], [-0.564, 7.844, 22.287], [4.681, 5.182, 23.405], [8.182, 3.701, 22.024], [1.134, 6.628, 18.556], [2.939, 9.27, 23.825], [8.186, -0.081, 23.413], [8.182, 5.243, 19.972], [4.681, 3.702, 22.029], [-0.565, 4.034, 23.834], [6.436, 7.84, 22.292], [1.177, 1.599, 19.504], [-0.568, 6.474, 23.759], [4.679, 6.429, 21.813], [2.949, 2.525, 20.163], [6.742, 5.064, 17.306], [4.69, 8.958, 22.01], [1.185, 6.434, 21.809], [1.115, 3.639, 18.405], [6.906, 3.63, 15.888], [6.43, 1.216, 23.797], [-0.563, 9.271, 23.825], [-0.565, 1.215, 23.786], [8.13, 1.662, 19.574], [2.937, 7.841, 22.289], [6.43, 6.474, 23.768], [6.031, 2.79, 13.952], [8.299, 6.425, 18.399], [-0.578, 2.399, 20.252], [5.202, 3.647, 17.646], [8.177, 6.43, 21.81], [6.44, 9.271, 23.831], [6.325, 2.562, 20.237], [5.124, 6.655, 17.506], [2.291, -0.109, 19.591], [1.185, 5.182, 23.398], [0.567, 5.313, 15.63], [6.43, 2.588, 22.322], [-0.522, 8.081, 20.219], [6.241, 1.937, 16.833], [8.183, 5.182, 23.4], [1.147, 1.253, 17.458], [6.02, 5.18, 19.557], [4.688, -0.08, 23.414], [1.189, 1.177, 21.834], [9.913, 0.138, 17.05], [8.185, 8.959, 22.008], [1.189, -0.08, 23.411], [6.43, 7.67, 20.259], [1.247, 8.642, 19.449], [4.699, 6.832, 19.657], [3.439, 5.142, 19.714], [2.021, 1.874, 13.652], [10.154, 5.55, 12.983], [7.968, 1.129, 17.629], [3.35, 8.516, 16.39], [8.423, 6.98, 12.46], [4.742, 0.073, 19.746], [8.082, 8.808, 19.252], [7.548, 6.405, 15.92], [8.923, 0.483, 13.351], [5.901, 8.97, 16.292], [-0.34, 6.998, 16.909], [7.961, 3.747, 18.552], [0.728, 3.193, 16.395], [4.868, 1.765, 15.354], [9.792, 3.516, 12.364], [3.225, 1.045, 16.416], [1.536, 8.048, 14.556], [2.348, 2.546, 15.575], [4.644, 8.799, 18.649], [8.221, 2.956, 13.579]]}, "notes_on_the_results": {"known_limit": "Where our DFT code holds a lanthanide's 4f shell in the core, it uses pslibrary's PAW files with an added f projector. That projector was set by agreement with VASP, so a repeat in VASP isn't wholly independent. "}, "run_times": ["melt and quench of 2 cells with the learned potential PET-MAD, 64 runs (164 atoms): 2,531 to 5,647 s each on 4 vCPUs (AMD EPYC, Intel Xeon).", "r²SCAN relaxation in our DFT code, 128 runs (164 atoms): 131 to 772 s each on 16 vCPUs (AMD EPYC, Intel Xeon).", "HSE06 single point in our DFT code, 4 runs (164 atoms): 539 to 1,003 s each on 16 vCPUs (AMD EPYC, Intel Xeon)."]}